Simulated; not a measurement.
{"formula": "AgZnPS4", "space_group": "I-4", "property": "shifts of the vibrations at Γ with pressure", "method": {"name": "harmonic modes at Γ, from force constants by perturbation theory in r²SCAN, in cells with 2% less and more volume, with the shape and atoms relaxed", "program": "The DFT code, with our own scripts for the modes and their slopes", "known_error": "In our tests on 14 insulators without moments, half of 62 measured slopes, all under 10 cm⁻¹ per GPa, were met within 0.4, and nine in ten within 1.1."}, "notes": ["A Grüneisen parameter is −d ln ν/d ln V, and a slope is that times the frequency over the bulk modulus, both at zero pressure and 0 K.", "In our tests, two codes' Grüneisen parameters differed by up to 0.15 for lines above 170 cm⁻¹, and mostly by up to 0.4 for those from 90 to 150, and none under 90 was compared. For a line near 90 cm⁻¹ that pressure softens fast, they were −5.9 and −4.4.", "Polar modes are taken at their transverse frequencies.", "The remaining notes are on the crystal's structure and ground state.", "r²SCAN puts Cu's and Ag's filled d levels too high, so such a compound's gap is typically 0.6 to 1.1 eV too narrow, and can close."], "structure": {"cell": {"a": 5.797, "c": 9.269}, "sites": [["Ag", "2a", 0, 0, 0], ["Zn", "2b", 0, 0, 0.5], ["P", "2c", 0, 0.5, 0.25], ["S", "8g", 0.2026, 0.2693, 0.3611]], "relaxed_in": "r²SCAN", "starting_structure": "a calculated one from the Open Quantum Materials Database"}, "values": {"highest_mode_slope_cm-1_per_GPa": 6.7, "highest_mode_gruneisen_parameter": 0.51, "least_gruneisen_parameter_of_modes_from_50_cm-1": -0.1, "modes": [{"frequency_cm-1": 53, "symmetry": "E", "allowed_in": "Raman and infrared", "gruneisen_parameter": -0.1, "slope_cm-1_per_GPa": -0.1, "kinetic_energy_and_motion": "S 46%, Ag 40%"}, {"frequency_cm-1": 69, "symmetry": "B", "allowed_in": "Raman and infrared", "gruneisen_parameter": 2.1, "slope_cm-1_per_GPa": 3.6, "kinetic_energy_and_motion": "Ag 57%, Zn 32%"}, {"frequency_cm-1": 123, "symmetry": "E", "allowed_in": "Raman and infrared", "gruneisen_parameter": 1.3, "slope_cm-1_per_GPa": 3.9, "kinetic_energy_and_motion": "Zn 40%, S 33%, Ag 18%"}, {"frequency_cm-1": 167, "symmetry": "B", "allowed_in": "Raman and infrared", "gruneisen_parameter": 2.1, "slope_cm-1_per_GPa": 8.9, "kinetic_energy_and_motion": "S 49%, Zn 39%"}, {"frequency_cm-1": 196, "symmetry": "A", "allowed_in": "Raman", "gruneisen_parameter": 1.02, "slope_cm-1_per_GPa": 5.0, "kinetic_energy_and_motion": "S 100%; bends PS₄ groups"}, {"frequency_cm-1": 211, "symmetry": "E", "allowed_in": "Raman and infrared", "gruneisen_parameter": 1.57, "slope_cm-1_per_GPa": 8.2, "kinetic_energy_and_motion": "S 62%, Zn 21%"}, {"frequency_cm-1": 251, "symmetry": "B", "allowed_in": "Raman and infrared", "gruneisen_parameter": 0.07, "slope_cm-1_per_GPa": 0.4, "kinetic_energy_and_motion": "S 71%, P 27%; bends PS₄ groups"}, {"frequency_cm-1": 267, "symmetry": "A", "allowed_in": "Raman", "gruneisen_parameter": 1.28, "slope_cm-1_per_GPa": 8.5, "kinetic_energy_and_motion": "S 100%; turns PS₄ groups"}, {"frequency_cm-1": 329, "symmetry": "E", "allowed_in": "Raman and infrared", "gruneisen_parameter": 0.68, "slope_cm-1_per_GPa": 5.6, "kinetic_energy_and_motion": "S 82%; bends PS₄ groups"}, {"frequency_cm-1": 336, "symmetry": "B", "allowed_in": "Raman and infrared", "gruneisen_parameter": 1.18, "slope_cm-1_per_GPa": 9.9, "kinetic_energy_and_motion": "S 92%; bends PS₄ groups"}, {"frequency_cm-1": 414, "symmetry": "A", "allowed_in": "Raman", "gruneisen_parameter": 0.4, "slope_cm-1_per_GPa": 4.1, "kinetic_energy_and_motion": "S 100%; stretches P–S symmetrically"}, {"frequency_cm-1": 485, "symmetry": "B", "allowed_in": "Raman and infrared", "gruneisen_parameter": 0.23, "slope_cm-1_per_GPa": 2.8, "kinetic_energy_and_motion": "P 60%, S 40%; stretches P–S antisymmetrically"}, {"frequency_cm-1": 533, "symmetry": "E", "allowed_in": "Raman and infrared", "gruneisen_parameter": 0.51, "slope_cm-1_per_GPa": 6.7, "kinetic_energy_and_motion": "P 62%, S 38%; stretches P–S antisymmetrically"}], "bulk_modulus_GPa": 40, "percent_change_of_axes_for_1_percent_of_volume": {"a": 0.44, "c": 0.12}}, "ground_state": {"method": "r²SCAN", "program": "dft", "energy_above_hull_meV_per_atom": 0, "magnetic_order": "none"}, "notes_on_the_results": {"notes": ["A separate calculation of its harmonic spectrum, by frozen waves, found no imaginary mode at its own wavevectors."]}, "run_times": {"this_property": ["r²SCAN relaxation in a fixed cell, 5 runs (7 atoms, 245 k-points): from 6 s (2 steps) to 9 s (4 steps) on 16 vCPUs (AMD EPYC), summing to 35 s.", "r²SCAN DFPT Γ-point phonons with their ground state, 3 runs (7 atoms, 5×5×5 k-mesh): 15 to 16 s each on 16 vCPUs (Intel Xeon), summing to 47 s.", "Together these used 22 vCPU-minutes."]}}